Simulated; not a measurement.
{"formula": "Mn", "space_group": "Cmcm", "property": "altermagnetism and spin splitting", "method": {"name": "r²SCAN", "program": "dft", "known_error": "Its classing of a given order agreed with a second analysis for all 137 antiferromagnets in our tests, so it is as sure as the calculated order and structure."}, "notes": ["The remaining notes are on the crystal's structure and ground state.", "r²SCAN can give a metal moments that are too large, or that the real one lacks, and can choose the wrong order.", "r²SCAN's large moments on Mn made several metals' volumes over 5% too large in our tests."], "structure": {"cell": {"a": 2.761, "b": 10.148, "c": 8.542}, "sites": [["Mn", "4c", 0, 0.0243, 0.25], ["Mn", "4c", 0, 0.7496, 0.25], ["Mn", "8f", 0, 0.3691, 0.0313]], "relaxed_in": "r²SCAN", "starting_structure": "a calculated one from the Alexandria database"}, "values": {"is_altermagnet": false, "largest_spin_moment_within_a_sphere_μB": 3.84}, "measured": ["Measured on Mn (α, I-43m): ordered moment 1.9 μB (for Mn, site I, low temperature).", "Measured on Mn (α, I-43m): ordered moment 2.32 μB (for Mn, site I, noncollinear antiferromagnetic state, Freeman-Watson form factor, neutron diffraction).", "Measured on Mn (I-43m): ordered moment 0.6 μB (for Mn)."], "ground_state": {"method": "r²SCAN", "program": "dft", "energy_above_hull_meV_per_atom": 84, "magnetic_order": "antiferromagnetic"}, "notes_on_the_results": {"notes": ["In the calculated order, spins are opposed in all of the Mn2–Mn3 pairs at 2.62 Å and in all of the Mn1–Mn2 pairs at 2.67 Å. An element's sites are numbered as they come in the structure. The real crystal's pattern can be another.", "It isn't an altermagnet, since a translation takes one spin's atoms to the other's, which makes the two spins' bands the same at every k-point. None of the orders that were searched is one.", "The remaining notes are on the crystal's structure and ground state.", "Another structure of this formula, in space group Im-3m, lies 84 meV per atom below the crystal."]}}